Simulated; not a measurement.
{"formula": "Y2MgZn3", "space_group": "P-3m1", "property": "Bader charges", "method": {"name": "r²SCAN, with Bader's analysis of the density", "program": "our DFT code", "known_error": "In our tests on over 100 crystals, our DFT code's and VASP's mean charges of an element differed by 0.01 e in the median, and by about 0.3 e at most, in perchlorates, where our DFT code's match a calculation with all the electrons."}, "notes": ["Sites are numbered by element in the order of the structure's list, and are given only where an element's atoms differ by 0.05 e or more.", "A Bader charge is not an oxidation state: in a salt it's usually smaller, and in an alloy it also counts how the atoms share the space.", "Our own script averages the atoms' charges, and gives any maximum of the density on a bond between two like atoms of a non-metal or metalloid to those atoms.", "Electrons between the atoms, as in an electride, count as an atom's unless the density has a maximum there."], "structure": {"cell": {"a": 4.876, "c": 12.088}, "sites": [["Y", "1a", 0, 0, 0], ["Y", "1b", 0, 0, 0.5], ["Y", "2d", "1/3", "2/3", 0.179], ["Mg", "2d", "1/3", "2/3", 0.6632], ["Zn", "2c", 0, 0, 0.2548], ["Zn", "2d", "1/3", "2/3", 0.4211], ["Zn", "2d", "1/3", "2/3", 0.9139]], "relaxed_in": "r²SCAN", "starting_structure": "a calculated one from the Alexandria database"}, "values": {"mean_charges_e": {"Y": 1.47, "Mg": 1.48, "Zn": -1.47}, "charges_of_unlike_sites_e": {"Zn1": -1.52, "Zn2": -1.5, "Zn3": -1.4}, "mean_basin_volumes_Å3": {"Y": 17.0, "Mg": 7.2, "Zn": 27.7}}, "ground_state": {"method": "r²SCAN", "program": "our DFT code", "energy_above_hull_meV_per_atom": 33, "magnetic_order": "none"}, "run_times": {"this_property": ["Our DFT code, r²SCAN single point with Bader charges (12 atoms, 400 k-points): 27 s on 4 vCPUs (AMD EPYC)."]}}